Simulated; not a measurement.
{"formula": "LiInSiO4", "space_group": "Pnma", "property": "large polarons", "method": {"name": "r²SCAN, by Fröhlich's model and Feynman's solution of it, from the band masses, the Born charges and the vibrations at Γ", "program": "dft", "known_error": "In our tests on six simple semiconductors and halides, the electrons' coupling lay within 20% of the value that follows from measurements in five (listed by Devreese, arXiv:cond-mat/0004497) and was half of it in CuCl (whose measured phonon we took from memory), and holes, edges of d or f bands and compounds of Pb, Bi or Po weren't tested."}, "notes": ["Spin–orbit coupling is left out. Where an edge is made of the levels of In, other than s levels, it can change that carrier's mass severalfold, and the other values change with the mass.", "Masses are in electron masses, at the polar phonons' energy from each band edge, and α is the Fröhlich coupling. The model leaves out short-range forces, which can trap a carrier whatever its α.", "Here k is in the reciprocal vectors of the cell that is given.", "The remaining notes are on the crystal's structure and ground state.", "The gap in r²SCAN is typically 20 to 30% too narrow, by our tests."], "structure": {"cell": {"a": 10.493, "b": 6.073, "c": 4.846}, "sites": [["Li", "4a", 0, 0, 0], ["In", "4c", 0.2246, 0.25, 0.4768], ["Si", "4c", 0.4119, 0.25, 0.922], ["O", "4c", 0.0543, 0.25, 0.7079], ["O", "4c", 0.4031, 0.25, 0.2531], ["O", "8d", 0.1626, 0.5414, 0.2703]], "relaxed_in": "r²SCAN", "starting_structure": "a measured one from the Crystallography Open Database"}, "values": {"electron_frohlich_coupling": 1.96, "electron_polaron_binding_meV": 140, "electron_polaron_mass_m_e": 0.62, "hole_frohlich_coupling": 6.9, "hole_polaron_binding_meV": null, "hole_polaron_mass_m_e": null, "mean_longitudinal_polar_phonon_meV": 70}, "ground_state": {"method": "r²SCAN", "program": "dft", "energy_above_hull_meV_per_atom": 0, "magnetic_order": "none"}, "notes_on_the_results": {"notes": ["ε∞ is 3.13 and ε₀ is 9.21, and 1/ε∞ − 1/ε₀, as a mean over directions, is 0.210. The longitudinal polar modes that screen most lie between 35 and 129 meV. One mean stands for them only roughly.", "Electrons, at Γ: the conductivity mass is 0.42, and α uses ⟨√m⟩² = 0.42. Summed over the polar modes, α is 1.96, and with a mean phonon of 70 meV the length √(ħ/2mω) is 11.4 Å. The polaron is bound by 140 meV, and its mass is 0.62.", "Holes, at the zone-boundary point k = (0.5, 0, 0): the conductivity mass is 3.7, and α uses ⟨√m⟩² = 5.4, over 2 bands. Summed over the polar modes, α is 6.90, and with a mean phonon of 71 meV the length √(ħ/2mω) is 3.2 Å. The polaron is bound by 563 meV, and its mass is 180. With the band's anisotropy, the coupling adds to the polaron's mass, to first order, as α = 11.35 would in a round band. The bands' mixing, which is left out, would make the polaron heavier. By direction and band, the masses run from about 1.1 to 220 or more, so one mass stands for them only roughly. The polaron's binding and mass count as no value, since so strongly coupled a carrier may well trap itself and hop, which a large polaron's model doesn't describe. Many carriers would lie further from the edge than the band was followed, so the conductivity mass and the polaron's mass are rough. Another valley at the zone-boundary point k = (0, 0.5, 0.5), 0.05 eV further from the gap, is left out.", "Each band within 0.12 eV of an edge is calculated out to 0.4 Å⁻¹ from it, and interpolated smoothly between the calculated directions. The conductivity mass is from the carriers' mean squared speed in those bands, by Boltzmann's weights. Their kT is set to two fifths of the phonons' energy, so that a parabolic band's current would be carried at that energy.", "For the coupling and the range of masses, a band is taken as a parabola in each direction, which understates α and the polaron's mass where it flattens further out. Where it doesn't reach the phonons' energy, the parabola is fitted where it comes nearest to that, and is rough. In the coupling, a split-off band counts by its Boltzmann factor at 300 K, or is left out if it's over 0.04 eV away and flat in some direction. A polaron's mass is the conductivity mass times the factor that Feynman's whole solution gives for the ellipsoid that best fits its band."]}, "run_times": {"this_property": ["r²SCAN DFPT Γ-point phonons, permittivity and Born charges with their ground state (28 atoms, 36 k-points, further k-points of its own for the field's response): 62 s on 16 vCPUs (AMD EPYC).", "r²SCAN single point with band energies, 2 runs (28 atoms, 36 k-points, bands at 56 k-points): 8 to 10 s each on 16 vCPUs (AMD EPYC).", "r²SCAN single point with band energies, 3 runs (28 atoms, 36 k-points, bands at 11 k-points): 15 to 16 s each on 4 vCPUs (AMD EPYC), summing to 47 s.", "Together these used 24 vCPU-minutes."]}}